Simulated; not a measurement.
{"formula": "Ca2Sn3", "space_group": "Cmce", "property": "Mössbauer parameters", "of": {"nucleus": "119Sn"}, "method": {"name": "r²SCAN", "program": "dft", "known_error": "In our tests its isomer shifts missed 27 measured ones by 0.12 mm/s on average, and its splittings were typically a quarter off, and too large for tin(II)."}, "notes": ["The parameters are for atoms at rest. Velocities are for the γ ray of 23.87 keV. The splitting has the sign of eQVzz, for the excited level's tabulated quadrupole moment Q of −132 mb (Stone, IAEA, INDC(NDS)-0833, 2021). A site's number counts its element's sites in the structure's order.", "The isomer shift is against CaSnO₃ or SnO₂, from the density at the nucleus by a straight line that is fitted to the measured shifts of 27 sites. How well it ranks similar crystals hasn't been tested.", "Spin–orbit coupling is left out, which can move the gradients at and beside Sn. In our tests it moved some heavy elements' by next to nothing, and Bi's in Bi₂Se₃ by over half."], "structure": {"cell": {"a": 6.63, "b": 10.609, "c": 8.406}, "sites": [["Ca", "8f", 0, 0.1503, 0.3958], ["Sn", "4a", 0, 0, 0], ["Sn", "8e", 0.25, 0.3868, 0.25]], "relaxed_in": "r²SCAN", "starting_structure": "a calculated one from the Alexandria database"}, "values": {"sites": {"Sn1": {"isomer_shift_mm_per_s": 2.17, "quadrupole_splitting_mm_per_s": 0.83, "Vzz_1e21_V_per_m2": -9.95, "asymmetry": 0.08, "Vzz_axis": "at 78° to its shortest bond (to Sn)"}, "Sn2": {"isomer_shift_mm_per_s": 2.22, "quadrupole_splitting_mm_per_s": -1.71, "Vzz_1e21_V_per_m2": 19.3, "asymmetry": 0.68, "Vzz_axis": "at 38° to its shortest bond (to Sn)"}}, "mean_isomer_shift_mm_per_s": 2.21}, "ground_state": {"method": "r²SCAN", "program": "dft", "energy_above_hull_meV_per_atom": 137, "magnetic_order": "none"}, "notes_on_the_results": {"notes": ["By Löwdin's projections, Sn1's valence shell holds 1.43 s and 2.79 p electrons, of which the p orbital along the axis of Vzz holds 1.12 electrons, and the two across it 0.84 each on average; Sn2's valence shell holds 1.49 s and 3.00 p electrons, of which the p orbital along the axis of Vzz holds 0.78 electrons, and the two across it 1.11 each on average. These counts move charge from anions to cations, so they compare only between sites with like neighbours, and to about 0.03 electron. In our tests such counts followed large changes of a gradient, but not always those of about 10%. In a few test crystals an s electron was worth about +3.6 mm/s of shift, and a p electron −0.4.", "The remaining notes are on the crystal's structure and ground state.", "Another structure of this formula, one from Alexandria in space group P4/mbm, lies 84 meV per atom below the crystal."]}, "run_times": {"this_property": ["r²SCAN single point with electric field gradients, 2 runs (10 atoms): 8 s (600 k-points) and 46 s (1,350 k-points) on 16 vCPUs.", "r²SCAN single point (10 atoms, 320 k-points): 77 s on 4 vCPUs (Intel Xeon).", "Together these used 20 vCPU-minutes."]}}